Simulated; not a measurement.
{"formula": "Ag4ZnGa", "space_group": "Pmm2", "property": "optical response and colour of a metal", "method": {"name": "r²SCAN", "program": "dft", "known_error": "In our tests on 21 metals, its reflectance near 633 nm missed the measured one by 4 percentage points in the median, but by 19 to 28 in copper, TiN and AuAl₂, and in an earlier test by 38 in VN."}, "notes": ["The spectrum is that of independent particles, without local fields or spin–orbit coupling. The free electrons' damping isn't calculated, but taken as 0.1 eV. The transitions between bands are smeared by 0.1 eV, and their lifetimes, which would smooth peaks and dips, are left out.", "A reflectance is a flat surface's at normal incidence, and the colour is that of its mirror reflection in daylight. They and ε are means over polarisations. The film is free-standing and has that mean ε, and the sunlight is AM1.5G. The sphere is far smaller than the wavelength, and a value for a range is a mean over photon energy.", "r²SCAN puts the filled d bands of Ag too high, so any transitions from them begin too low, in a true metal by some tenths of an eV.", "The lowest plasmon is taken as the first energy at which ε₁ rises through zero with an ε₂ under 2, or under 5 if that zero is sharp. The strongest peak of energy loss can lie far higher. Over 8 eV ε₁ often grazes zero, so the plasmon can be many eV wide, and another zero could have counted. Its energy hasn't been tested against measurement."], "caution": "The crystal's structure or ground state is in some doubt; see the notes after the results.", "structure": {"cell": {"a": 2.842, "b": 4.492, "c": 7.812}, "sites": [["Ag", "1a", 0, 0, 0], ["Ag", "1b", 0, 0.5, 0.498], ["Ag", "1c", 0.5, 0, 0.6614], ["Ag", "1d", 0.5, 0.5, 0.1699], ["Zn", "1a", 0, 0, 0.3315], ["Ga", "1b", 0, 0.5, 0.8323]], "relaxed_in": "r²SCAN", "starting_structure": "a calculated one from the Alexandria database"}, "values": {"unscreened_plasma_energy_of_free_electrons_eV": 7.41, "least_unscreened_plasma_energy_over_polarisations_eV": 6.72, "polarisation_of_plasmon_and_onset": "along b", "lowest_plasmon_eV": 9.7, "interband_onset_eV": null, "reflectance_percent": {"450 nm": 67, "550 nm": 71, "633 nm": 77, "650 nm": 77}, "permittivity_at_633_nm": {"ε1": -18, "ε2": 15}, "interband_ε2": {"0.5 eV": 78, "0.75 eV": 46, "1 eV": 26, "1.25 eV": 22, "1.5 eV": 21, "2 eV": 14, "3 eV": 8.5, "5 eV": 3.5}, "plasmonic_quality_−ε1/ε2_at_633_nm": 1.1, "colour_CIELAB": {"L*": 88, "a*": 4, "b*": 4, "C*": 6}, "sunlight_absorbed_by_an_opaque_piece_percent": 22, "daylight_through_a_10_nm_film_percent": 28, "width_of_hyperbolic_range_eV": 0.0, "absorption_of_a_small_sphere_in_water_um2_per_um3": {"400 to 700 nm": 17, "700 to 1350 nm": 2.5}, "mean_interband_ε2_from_800_to_2500_nm": 35}, "ground_state": {"method": "r²SCAN", "program": "dft", "energy_above_hull_meV_per_atom": 34, "magnetic_order": "none"}, "notes_on_the_results": {"notes": ["The free electrons' plasma energy is 7.41 eV (6.7 along a, 7.9 along b and 7.5 along c). The plasmon is given for light polarised along b, where the crystal conducts best. That polarisation's ε₁ first rises through zero at 8.51 eV, but with an ε₂ of 2.3 that is too damped to count as a plasmon. With such a loss a zero counts only if its width is under a fifth of its energy, and this one's width is 8.34 eV. The lowest zero that is sharp, or has little loss, is the plasmon at 9.70 eV.", "For light polarised along b, the ε₂ of the transitions between bands is already over 1 at 0.3 eV, the lowest energy that is looked at, so no onset is given. A clear window, in which it stays under 1 just above the plasmon, is looked for only where the plasmon lies under 5 eV.", "At 633 nm, by axis, ε is −24 + 26i along a, −13 + 13i along b and −15 + 6.9i along c. Depending on the polarisation, it reflects 77% along a, 71% along b and 83% along c, a contrast of 11 points by the unrounded values.", "The absorption of a small sphere of it in water has no strong, clear peak between 0.5 and 5 eV, but rises to 131 μm² per μm³ by 5 eV. The sphere's plasmon needs ε₁ near −3.5 and a small ε₂.", "From 7.62 eV to 8 eV, the highest that is looked at, ε₁ is negative for one polarisation and positive for another. But to count as hyperbolic it has to be larger in size than ε₂ in both, and no such range is 0.05 eV wide. Within that stretch it comes nearest at 7.92 eV, where ε is 0.11 + 2.3i along a, −0.02 + 2.5i along b and −0.11 + 2.4i along c.", "The remaining notes are on the crystal's structure and ground state.", "The crystal lies 34 meV per atom above another structure of this formula, one from Alexandria in space group Pnma."]}, "run_times": {"this_property": ["r²SCAN single point with independent-particle optics (6 atoms, 560 k-points, 280-point k-mesh for the optics, 83 bands, k·p interpolation between the k-points): 67 s on 4 vCPUs (AMD EPYC)."]}}